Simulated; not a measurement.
{"formula": "Na3PS4", "space_group": "P-42_1c", "property": "infrared spectrum", "method": {"name": "r²SCAN, from the harmonic vibrations at Γ and the Born charges", "program": "dft", "known_error": "In our tests of r²SCAN on 200 measured infrared and Raman lines of 41 crystals, half of the frequencies were within 1.6% and nine in ten within 7%, soft ones worst, but no intensity was compared with a measurement."}, "notes": ["By symmetry, the optical modes are 4A1 + 6B1, seen in Raman spectra alone; 5B2 + 13E, seen in both Raman and infrared spectra; and 4A2, seen in neither.", "Only a few kinds of bond are examined in naming a mode's motion, so it may also stretch others.", "The lines are at their harmonic, transverse frequencies. Stability away from Γ wasn't calculated. Intensities are areas, averaged over directions and for a mole of the formula as it's written. A relative one has the largest as 100, and is null where symmetry forbids the line. Brackets give the direction of the field that is absorbed. Only the main shares of the kinetic energy are given.", "The remaining notes are on the crystal's structure and ground state.", "The gap in r²SCAN is typically 20 to 30% too narrow, by our tests."], "values": {"infrared_active_lines": 18, "strongest_line_cm-1": 527, "its_intensity_km_per_mol": 912, "total_intensity_km_per_mol": 2266, "highest_polar_longitudinal_frequency_cm-1": 562, "lines": [{"frequency_cm-1": 28, "symmetry": "E (⊥ c)", "relative_intensity": 0, "raman_active": true, "kinetic_energy": "Na 66%, S 33%"}, {"frequency_cm-1": 77, "symmetry": "E (⊥ c)", "relative_intensity": 12, "raman_active": true, "kinetic_energy": "Na 74%, S 21%"}, {"frequency_cm-1": 78, "symmetry": "A1", "relative_intensity": null, "raman_active": true, "kinetic_energy": "Na 89%"}, {"frequency_cm-1": 94, "symmetry": "B2 (∥ c)", "relative_intensity": 8, "raman_active": true, "kinetic_energy": "Na 84%"}, {"frequency_cm-1": 98, "symmetry": "E (⊥ c)", "relative_intensity": 7, "raman_active": true, "kinetic_energy": "S 59%, Na 30%"}, {"frequency_cm-1": 99, "symmetry": "B1", "relative_intensity": null, "raman_active": true, "kinetic_energy": "S 56%, Na 27%, P 17%", "motion": "shifts PS₄ groups"}, {"frequency_cm-1": 118, "symmetry": "E (⊥ c)", "relative_intensity": 0, "raman_active": true, "kinetic_energy": "S 63%, Na 34%"}, {"frequency_cm-1": 126, "symmetry": "E (⊥ c)", "relative_intensity": 6, "raman_active": true, "kinetic_energy": "S 62%, Na 37%", "motion": "turns PS₄ groups"}, {"frequency_cm-1": 126, "symmetry": "A2", "relative_intensity": null, "raman_active": false, "kinetic_energy": "S 57%, Na 43%", "motion": "turns PS₄ groups"}, {"frequency_cm-1": 144, "symmetry": "A1", "relative_intensity": null, "raman_active": true, "kinetic_energy": "S 91%", "motion": "turns PS₄ groups"}, {"frequency_cm-1": 154, "symmetry": "E (⊥ c)", "relative_intensity": 0, "raman_active": true, "kinetic_energy": "Na 85%"}, {"frequency_cm-1": 155, "symmetry": "B1", "relative_intensity": null, "raman_active": true, "kinetic_energy": "Na 90%"}, {"frequency_cm-1": 158, "symmetry": "E (⊥ c)", "relative_intensity": 0, "raman_active": true, "kinetic_energy": "Na 83%"}, {"frequency_cm-1": 168, "symmetry": "B2 (∥ c)", "relative_intensity": 17, "raman_active": true, "kinetic_energy": "Na 83%"}, {"frequency_cm-1": 173, "symmetry": "A2", "relative_intensity": null, "raman_active": false, "kinetic_energy": "Na 56%, S 44%"}, {"frequency_cm-1": 174, "symmetry": "B1", "relative_intensity": null, "raman_active": true, "kinetic_energy": "Na 80%, S 18%"}, {"frequency_cm-1": 199, "symmetry": "E (⊥ c)", "relative_intensity": 20, "raman_active": true, "kinetic_energy": "Na 74%, S 20%"}, {"frequency_cm-1": 201, "symmetry": "E (⊥ c)", "relative_intensity": 0, "raman_active": true, "kinetic_energy": "Na 75%, S 21%"}, {"frequency_cm-1": 209, "symmetry": "A1", "relative_intensity": null, "raman_active": true, "kinetic_energy": "S 99%", "motion": "bends PS₄ groups"}, {"frequency_cm-1": 211, "symmetry": "A2", "relative_intensity": null, "raman_active": false, "kinetic_energy": "S 98%", "motion": "bends PS₄ groups"}, {"frequency_cm-1": 228, "symmetry": "B2 (∥ c)", "relative_intensity": 0, "raman_active": true, "kinetic_energy": "S 98%", "motion": "bends PS₄ groups"}, {"frequency_cm-1": 228, "symmetry": "B1", "relative_intensity": null, "raman_active": true, "kinetic_energy": "S 100%", "motion": "bends PS₄ groups"}, {"frequency_cm-1": 271, "symmetry": "B1", "relative_intensity": null, "raman_active": true, "kinetic_energy": "S 88%", "motion": "bends PS₄ groups"}, {"frequency_cm-1": 271, "symmetry": "B2 (∥ c)", "relative_intensity": 7, "raman_active": true, "kinetic_energy": "S 83%, P 15%", "motion": "bends PS₄ groups"}, {"frequency_cm-1": 283, "symmetry": "E (⊥ c)", "relative_intensity": 17, "raman_active": true, "kinetic_energy": "S 82%", "motion": "bends PS₄ groups"}, {"frequency_cm-1": 284, "symmetry": "E (⊥ c)", "relative_intensity": 1, "raman_active": true, "kinetic_energy": "S 86%", "motion": "bends PS₄ groups"}, {"frequency_cm-1": 411, "symmetry": "A2", "relative_intensity": null, "raman_active": false, "kinetic_energy": "S 100%", "motion": "stretches P–S symmetrically"}, {"frequency_cm-1": 412, "symmetry": "A1", "relative_intensity": null, "raman_active": true, "kinetic_energy": "S 100%", "motion": "stretches P–S symmetrically"}, {"frequency_cm-1": 526, "symmetry": "B2 (∥ c)", "relative_intensity": 48, "raman_active": true, "kinetic_energy": "P 63%, S 37%", "motion": "stretches P–S antisymmetrically"}, {"frequency_cm-1": 527, "symmetry": "E (⊥ c)", "relative_intensity": 100, "raman_active": true, "kinetic_energy": "P 63%, S 37%", "motion": "stretches P–S antisymmetrically"}, {"frequency_cm-1": 559, "symmetry": "B1", "relative_intensity": null, "raman_active": true, "kinetic_energy": "P 65%, S 34%", "motion": "stretches P–S antisymmetrically"}, {"frequency_cm-1": 560, "symmetry": "E (⊥ c)", "relative_intensity": 0, "raman_active": true, "kinetic_energy": "P 65%, S 33%", "motion": "stretches P–S antisymmetrically"}]}, "structure": {"cell": {"a": 6.925, "c": 7.114}, "sites": [["Na", "2a", 0, 0, 0], ["Na", "4d", 0, 0.5, 0.0844], ["P", "2b", 0, 0, 0.5], ["S", "8e", 0.151, 0.1914, 0.3349]], "relaxed_in": "r²SCAN", "starting_structure": "a measured one from the Crystallography Open Database"}, "measured": ["The measured highest Raman-active phonon that isn't an LO mode is 570 cm⁻¹, at 100 K, by Raman spectroscopy, on a powder (Famprikis et al., Chemistry of Materials, 2021).", "A measured frequency includes anharmonicity, which a harmonic one leaves out, and a mode that the measurement doesn't see can lie higher."], "ground_state": {"method": "r²SCAN", "program": "dft", "energy_above_hull_meV_per_atom": 0, "magnetic_order": "none"}, "notes_on_the_results": {"notes": ["The Born charges, as means over directions and each element's atoms, are 1.18 for Na, 2.77 for P and −1.58 for S. A line's dipole needn't follow from the mean Born charges, since their principal values run from −2.27 to −1.22 for S.", "The remaining notes are on the crystal's structure and ground state.", "An estimate puts this formula's other structure higher. It rests on a stored DFT result in the DFT code's r²SCAN+rVV10, shifted by a fit to the scale of the DFT code's r²SCAN. Only the shift depends on a structure that a learned potential relaxed."]}, "run_times": {"this_property": ["r²SCAN DFPT Γ-point phonons, permittivity and Born charges with their ground state (16 atoms, 48 k-points, further k-points of its own for the field's response): 53 s on 16 vCPUs (Intel Xeon)."]}}